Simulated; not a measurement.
{"formula": "In(SeO3)Cl", "space_group": "Pbca", "property": "one free layer's structure and bands, and the energy to peel it off the crystal", "method": {"name": "r²SCAN+rVV10, with HSE06 for the gap that is marked so", "program": "dft", "known_error": "In our tests its exfoliation energies lay within the wide scatter of measurements for three crystals and 35% under the one measurement for a fourth, the gaps of 11 monolayers were on average a fifth narrower than tunnelling spectra give on a substrate (which itself narrows them), and the ionisation energies of three dichalcogenides were within 0.15 eV of the usual values on a substrate, so that with the narrow gaps their affinities came out 0.4 to 0.6 eV too large, while wide-gap BN's ionisation energy was 1.5 eV too small. Those tests were all without HSE06."}, "notes": ["The layer's values leave out spin–orbit coupling.", "The shortest contact between the crystal's layers is Cl–O.", "The layer was relaxed with about 14 Å of vacuum between its images, keeping its symmetry, and wasn't tested for distortions or unstable vibrations. Its cell is converged to about 0.3% by its stress, with any steps made between relaxations in fixed cells.", "The space group and the ground state are the bulk crystal's, as are the sizes of the errors in the later notes, though their warnings about the method hold for the layer too.", "The remaining notes are on the crystal's structure and ground state.", "The gap in r²SCAN+rVV10 is typically 20 to 30% too narrow, by our tests."], "caution": "Some of these results are doubtful; see the notes after them.", "structure": {"free_layer": {"layer_group_in_its_standard_setting": "pbma", "cell": {"a": 7.052, "b": 7.061, "gamma": 90.0}, "columns": ["element", "x", "y", "height_Å"], "atoms": [["In", 0.0, 0.75, -1.574], ["In", 0.5, 0.75, -1.574], ["In", 0.0, 0.25, 1.574], ["In", 0.5, 0.25, 1.574], ["Se", 0.25, 0.3146, -1.458], ["Se", 0.75, 0.1854, -1.458], ["Se", 0.25, 0.8146, 1.458], ["Se", 0.75, 0.6854, 1.458], ["Cl", 0.25, 0.8075, -3.345], ["Cl", 0.75, 0.6925, -3.345], ["Cl", 0.25, 0.3075, 3.345], ["Cl", 0.75, 0.1925, 3.345], ["O", 0.0561, 0.454, -1.558], ["O", 0.4439, 0.454, -1.558], ["O", 0.5561, 0.046, -1.558], ["O", 0.9439, 0.046, -1.558], ["O", 0.25, 0.7822, -0.3], ["O", 0.75, 0.7178, -0.3], ["O", 0.25, 0.2822, 0.3], ["O", 0.75, 0.2178, 0.3], ["O", 0.0561, 0.954, 1.558], ["O", 0.4439, 0.954, 1.558], ["O", 0.5561, 0.546, 1.558], ["O", 0.9439, 0.546, 1.558]], "relaxed_in": "r²SCAN+rVV10"}, "bulk_crystal": {"cell": {"a": 7.052, "b": 16.077, "c": 7.061}, "sites": [["In", "8c", 0.0839, 0.1537, 0.2492], ["Se", "8c", 0.1692, 0.6585, 0.6848], ["Cl", "8c", 0.1675, 0.5426, 0.1914], ["O", "8c", -0.0246, 0.6513, 0.5457], ["O", "8c", 0.1365, 0.1562, 0.5451], ["O", "8c", 0.1657, 0.732, 0.219]], "relaxed_in": "r²SCAN+rVV10", "starting_structure": "a calculated one from the Materials Project"}}, "values": {"exfoliation_energy_meV_per_Å2": 17.2, "exfoliation_energy_meV_per_atom": 36, "layer_band_gap_eV": 4.26, "layer_gap_is_direct": true, "layer_valence_top_at": "Γ", "layer_conduction_bottom_at": "Γ", "layer_band_gap_hse06_eV": 5.2, "layer_ionisation_energy_eV": 7.71, "layer_electron_affinity_eV": 3.44, "layer_magnetic_order": "none", "layer_thickness_between_outermost_nuclei_Å": 6.69, "layer_strain_when_freed_percent": 0.0, "layer_spacing_in_the_crystal_Å": 8.04, "shortest_contact_between_layers_Å": 3.37}, "ground_state": {"method": "r²SCAN+rVV10", "program": "dft", "energy_above_hull_meV_per_atom": 0, "magnetic_order": "none"}, "notes_on_the_results": {"notes": ["Where the edges lie is less sure than the gap, since other valleys may come close.", "In HSE06, by the DFT code, at the same positions and without spin–orbit coupling, the layer's gap is 5.20 eV, direct or nearly so. The crystal's gap in HSE06 is 5.01 eV."]}, "run_times": {"this_property": ["r²SCAN+rVV10 single point, 7 runs (48 atoms, 32 k-points): 14 to 43 s each on 16 vCPUs, summing to 2.4 min.", "r²SCAN+rVV10 single point, 2 runs (24 atoms, 16 k-points, cell with vacuum): 47 to 52 s each on 4 vCPUs (Intel Xeon).", "r²SCAN+rVV10 relaxation in a fixed cell, 3 runs (24 atoms, 16 k-points, cell with vacuum): from 16 s to 33 s (both of those: 6 steps) on 16 vCPUs, summing to 78 s.", "r²SCAN+rVV10 single point with band energies, 2 runs (24 atoms, 16 k-points, cell with vacuum): 20 s (bands at 18 k-points) and 25 s (bands at 48 k-points) on 16 vCPUs (AMD EPYC).", "HSE06 single point with band energies, 2 runs: 37 s (48 atoms, 8 k-points, bands at 1 k-point) and 40 s (24 atoms, 9 k-points, bands at 4 k-points, cell with vacuum) on 32 vCPUs (Intel Xeon).", "Together these used 2.0 vCPU-hours."]}}